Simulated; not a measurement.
{"formula": "Rb2PbPu3O12", "space_group": "P-1", "property": "orbital make-up of the electronic states", "method": {"name": "r²SCAN+U (U = 1 eV on Pu), with Löwdin's projections of the states", "program": "dft", "known_error": "We haven't tested it with a U on an f shell, and without a U another choice of orbitals often changes a share by 10 to 60% of itself, and typically moves a centre by 0.1 eV, or by 0.3 for an early metal's d and 0.7 for a metal's p."}, "notes": ["The DFT code projects the states on free atoms' orbitals, made orthogonal by Löwdin's method, and our own script averages over energy, so counts and shares are approximate.", "A shell's centre is the mean energy of the middle 80% of its filled states, over all its element's atoms, and its marks are the means around their 10% and 90% points. Its count includes its share of the bonds, so a formally empty shell has one too.", "What a shell has below the lowest energy that is counted, as in the 2s bands of N, O and F, is left out, so its count can be short.", "Energies are from the valence-band top, and states are counted down to −12 eV, or −17 for Rb 4p and Pb 6s. A shell may have gaps between its marks, so its centre is a mean and needn't be a level. Weight in a distant band can pull a mark far out, and the centre too.", "The U lowers the filled states of the shell that it acts on and raises the empty ones, so these figures depend on its size.", "In reality the 5f states of Pu are much changed by spin–orbit coupling and by correlation, which are left out, so their figures are only a rough guide.", "The shares of the highest filled and the lowest empty state are means over any states that are degenerate with them. Those within 0.3 eV can differ, since a flatter band nearby can outweigh that state.", "The rest of the states lies in shells that aren't named, such as most elements' outer s, or in no orbital, as between the atoms. Most metals' empty p shells aren't projected on, so their neighbours' counts and shares take in part of that weight.", "The d shell of Pu is wide enough to take in part of the neighbours' states, so its weight in the filled states can be too high.", "These states are calculated without spin–orbit coupling, which would split Pb 6p and Rb 4p.", "The remaining notes are on the crystal's structure and ground state.", "With spin–orbit coupling a gap in r²SCAN+U is usually too narrow, so it needn't be nearer the real one than the gap without.", "r²SCAN+U can choose the wrong magnetic order, or give one to a crystal that really has none."], "caution": "The crystal's structure or ground state is in some doubt; see the notes after the results.", "structure": {"cell": {"a": 7.206, "b": 7.332, "c": 7.346, "alpha": 65.25, "beta": 65.02, "gamma": 65.05}, "sites": [["Rb", "2i", 0.3424, 0.3961, 0.3998], ["Pb", "1a", 0, 0, 0], ["Pu", "1b", 0, 0, 0.5], ["Pu", "1c", 0, 0.5, 0], ["Pu", "1d", 0.5, 0, 0], ["O", "2i", 0.0031, 0.6871, 0.6841], ["O", "2i", 0.199, 0.9821, 0.6037], ["O", "2i", 0.2037, 0.5983, 0.9808], ["O", "2i", 0.2261, 0.2558, 0.8799], ["O", "2i", 0.2339, 0.8775, 0.2549], ["O", "2i", 0.4953, 0.1368, 0.1513]], "relaxed_in": "r²SCAN+U (U = 1 eV on Pu)", "starting_structure": "a calculated one from the Alexandria database"}, "values": {"filled_shells": {"Rb 4p": {"electrons_per_atom": 6.0, "centre_eV": -9.07, "lower_mark_eV": -9.2, "upper_mark_eV": -8.9}, "Pb 6s": {"electrons_per_atom": 1.8, "centre_eV": -5.2, "lower_mark_eV": -7.1, "upper_mark_eV": -1.0}, "Pb 6p": {"electrons_per_atom": 0.7, "centre_eV": -3.36, "lower_mark_eV": -4.4, "upper_mark_eV": -1.1}, "Pu 6d": {"electrons_per_atom": 1.6, "centre_eV": -3.59, "lower_mark_eV": -5.2, "upper_mark_eV": -2.2}, "Pu 5f": {"electrons_per_atom": 4.8, "centre_eV": -2.0, "lower_mark_eV": -3.3, "upper_mark_eV": -0.7}, "O 2p": {"electrons_per_atom": 4.5, "centre_eV": -2.43, "lower_mark_eV": -4.1, "upper_mark_eV": -0.7}}, "shares_within_0.3_eV_of_the_valence_band_top_percent": {"Pu 5f": 48, "O 2p": 45, "Pb 6s": 1, "Pb 6p": 1, "Pu 6d": 1, "the rest": 4}, "shares_within_0.3_eV_of_the_conduction_band_bottom_percent": {"Pu 5f": 84, "O 2p": 12, "the rest": 3}, "shares_of_the_highest_filled_state_percent": {"O 2p": 48, "Pu 5f": 43, "Pb 6s": 4, "the rest": 5}, "shares_of_the_lowest_empty_state_percent": {"Pu 5f": 90, "O 2p": 7, "the rest": 2}, "other_spins_edge_below_the_valence_band_top_eV": 0.3, "other_spins_edge_above_the_conduction_band_bottom_eV": 0.04, "top_and_bottom_have_opposite_spins": false}, "ground_state": {"method": "r²SCAN+U", "program": "dft", "energy_above_hull_meV_per_atom": 66, "magnetic_order": "ferrimagnetic", "kind_of_order_is_decided_in_this_method": false}, "notes_on_the_results": {"notes": ["The highest energy at which Rb 4p holds most of the states is −8.91 eV, and the next band begins 1.75 eV above that.", "The remaining notes are on the crystal's structure and ground state.", "The crystal's relaxation moved far from the starting structure.", "The crystal's relaxation began in space group R-3m with 18 atoms in the primitive cell, and didn't keep that symmetry.", "The ground state's moments on plutonium are the spins alone, without the orbital moments that spin–orbit coupling brings. The real moments on plutonium, and their order, may be quite different, or they may vanish.", "The magnetic order is undecided, since the lowest states are too close to rank with confidence.", "The gap depends on the order: in r²SCAN+U and on the same k-points, another state, with opposed spins and no net moment, has a gap that is 0.06 eV wider.", "The electrons with a U may settle in several states, and this is the lowest that a search found in this cell. An order of f orbitals can distort a crystal far more here than it really does."]}, "run_times": {"this_property": ["r²SCAN+U single point with density of states (18 atoms, 4×4×4 k-mesh, 9×9×9 k-mesh for the density of states, spin-polarised): 7.2 min on 16 vCPUs (Intel Xeon)."]}}